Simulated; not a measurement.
{"material": "amorphous SiO₂/largely crystalline HfO₂ with an oxide layer of 50% Ce and 50% Po", "family": "dipole layers between amorphous silica and largely crystalline hafnia", "design": {"dopant": "Ce", "codopant": "Po", "share": 50}, "added_cations_1e14_per_cm2": {"Ce": 3.63, "Po": 3.63}, "method": "Learned potentials made this structure. NEP89 quenched the two films, and PET-MAD relaxed them, and then, with every mass set to 25 u, melted the middle of the stack at 5000 K, held it at 3200 K for 4.5 ps, cooled it to 1400 K in 9 ps and then to 100 K, and relaxed it. r²SCAN at 500 eV (PAW, Γ point, dipole correction) then relaxed it for up to 12 steps, towards 0.12 eV/Å. Atoms tagged 0 stayed where the potentials put them, and those tagged 2 moved as one body. The undoped stacks' and crystalline oxides' values were calculated beforehand in the DFT code, with the same PAW files. A threshold shift is the vacuum step of a blank, which is the same stack with a layer of HfO₂, less this stack's.", "check_against_measurements": "This method missed its check: for six elements, differences between mean shifts were 0.32 V off, where 0.25 was allowed and predicting no change gives 0.44. That supports a large change's direction, and not its size. The other quantities are unchecked. No measured shift was compared for Ce. No measured shift was compared for Po.", "limits": "There is no silicon channel, gate metal or fixed charge, and the layer was put at the interface by hand. The potentials have no explicit long-range electrostatics. PET-MAD's energies favour large dipoles more than r²SCAN's do, so it probably exaggerates differences between layers. The slab's free faces can set its gap. The melt's height is fixed by an assumed volume for each oxide, which the added thickness mostly repeats.", "note": "This is one small glass. Its step scatters from glass to glass by 0.6 to 1.2 V, depending on the layer, so only the mean of many is a prediction. A state's shares are as the DFT code divides it among the atoms, and another division would give other shares.", "zero_of_the_shifts": "The blank only adds HfO₂ to HfO₂, which should shift nothing, yet its vacuum step lies 0.26 ± 0.05 V from that of the stack with no layer, for an unknown cause. So the zero of these shifts is unsure by about that much, and those from the blank were mostly more negative than the measured ones.", "threshold_shift_of_all_cells_V": {"mean": -0.741, "standard_error": 0.06, "cells": 122, "mean_from_the_stack_with_no_layer": -0.474}, "r2SCAN": {"vacuum_step_hafnia_less_silica_eV": -0.531, "slab_gap_eV": 0.955, "highest_filled_state_shares": {"Si": 0.0, "O": 0.94, "Hf": 0.04, "Po": 0.01, "Ce": 0.01}, "lowest_empty_state_shares": {"Si": 0.0, "O": 0.04, "Hf": 0.0, "Po": 0.0, "Ce": 0.95}, "threshold_shift_V": -0.949, "largest_force_left_eV_per_angstrom": 0.84, "dopants": {"Ce": {"effective_coordination_number": 4.89, "oxygen_bond_angstrom": 2.244, "share_of_its_oxygens_on_Si": 0.47, "share_of_its_oxygens_on_Hf": 0.35}, "Po": {"effective_coordination_number": 3.91, "oxygen_bond_angstrom": 2.101, "share_of_its_oxygens_on_Si": 0.18, "share_of_its_oxygens_on_Hf": 0.53}}, "Si_O_Si_bridges": 44, "oxygens_on_one_Si": 8, "O_O_bonds": 0}, "structure_from_the_learned_potentials": {"cell_angstrom": [10.5, 10.5, 29.0], "elements": "Si O Si O O O O O O Si O O Si O O O Si O O O Si O O O Si O O O O O Si O Si Si Si Si Si Si O O O O O Si Si O O O Si O O Si O Si Si O O Si O Si O O O O Si O O O O O Si O O Hf O O O O O O O O Hf Hf O Hf O O Hf O O O O O O O O O Hf Hf Hf Hf Hf Hf Hf O Hf O O O O O Hf Hf Hf Hf O O O Hf O O O Hf O O O Hf O O O O O Hf Hf O O O O Hf O Hf O O O Po Ce O Po O O O O Po O O Ce O O O Po O O O O Ce O Ce", "tags": "001010011000010001111111000001010000111000110110110101100110010001101110211221221112112121212112221212111221111211212211222211222212122112121221111111111111111111111111", "positions_angstrom": [[4.132, 8.754, 5.704], [2.688, 8.373, 5.003], [2.119, 0.832, 12.16], [7.721, 10.191, 6.066], [2.522, 0.5, 10.595], [3.812, 10.216, 6.312], [1.936, 1.716, 5.823], [1.976, 2.949, 10.371], [4.861, 0.077, 14.368], [5.612, 3.394, 6.416], [0.353, 2.418, 7.913], [10.269, 0.332, 6.419], [8.254, 7.881, 8.24], [9.518, 2.788, 10.123], [8.756, 3.938, 7.675], [3.432, 5.638, 8.123], [9.342, 2.672, 8.506], [2.024, 3.732, 13.198], [9.995, 7.172, 11.214], [5.902, 4.504, 10.478], [3.562, 6.628, 11.261], [5.06, 6.686, 11.883], [6.768, 2.026, 10.199], [1.205, 6.383, 9.479], [0.407, 1.832, 6.374], [3.043, 1.366, 8.092], [9.001, 9.326, 8.223], [4.945, 4.82, 5.993], [0.233, 7.231, 5.324], [1.907, 10.066, 13.164], [9.237, 6.753, 5.762], [3.554, 7.482, 9.857], [8.638, 3.799, 6.048], [2.546, 6.866, 8.748], [3.883, 5.871, 6.568], [1.753, 7.31, 5.85], [0.856, 6.368, 11.04], [6.891, 1.134, 11.567], [4.352, 2.397, 10.028], [9.83, 2.774, 5.547], [2.514, 5.866, 5.672], [5.71, 3.415, 8.021], [9.356, 3.327, 12.882], [2.05, 4.03, 11.607], [7.04, 8.724, 5.846], [6.163, 1.919, 12.854], [3.278, 5.023, 11.16], [8.46, 1.379, 8.028], [5.708, 3.133, 9.638], [0.586, 1.498, 12.1], [4.424, 7.41, 6.592], [8.369, 7.229, 11.247], [5.634, 8.903, 5.042], [6.112, 5.368, 11.851], [9.636, 2.265, 11.705], [9.16, 6.843, 7.385], [8.917, 5.226, 5.335], [2.919, 1.797, 9.67], [7.889, 7.478, 9.733], [3.354, 1.25, 6.524], [6.888, 8.104, 7.368], [8.216, 8.366, 12.363], [7.098, 3.296, 5.751], [4.581, 2.198, 6.012], [8.854, 0.055, 7.178], [0.643, 4.856, 11.459], [3.434, 1.6, 12.759], [1.863, 7.658, 7.469], [8.509, 1.075, 11.796], [7.646, 5.905, 11.749], [4.778, 1.581, 13.68], [8.114, 7.74, 5.1], [9.052, 1.509, 23.943], [1.287, 1.562, 18.808], [7.878, 4.98, 20.283], [6.243, 1.507, 23.993], [9.053, 5.012, 23.941], [7.985, 8.531, 20.354], [1.313, 3.258, 22.182], [3.808, 8.508, 23.944], [6.055, 4.64, 13.262], [2.706, 3.312, 18.363], [9.123, 6.815, 19.796], [10.347, 10.256, 23.57], [7.81, 6.56, 18.229], [4.058, 3.284, 19.894], [3.803, 1.514, 23.939], [2.656, 1.539, 20.316], [7.68, 1.509, 22.47], [5.234, 6.373, 17.869], [3.844, 6.757, 21.984], [2.223, 2.367, 15.937], [9.059, 8.51, 23.944], [6.54, 7.66, 15.176], [0.356, 7.623, 14.113], [3.8, 5.012, 23.945], [6.242, 5.007, 23.995], [3.838, 3.265, 21.984], [6.654, 4.883, 18.463], [5.097, 6.758, 23.57], [6.623, 1.541, 18.646], [2.432, 5.009, 22.468], [9.277, 3.29, 19.879], [0.074, 6.986, 16.022], [4.109, 6.794, 19.8], [6.563, 3.259, 22.181], [10.35, 6.758, 23.566], [0.054, 6.706, 18.126], [5.143, 8.536, 19.546], [5.212, 1.444, 20.094], [7.862, 1.459, 20.341], [9.089, 3.257, 21.987], [1.329, 5.042, 18.619], [1.397, 8.492, 18.578], [7.68, 5.009, 22.47], [4.096, 10.194, 19.856], [9.092, 10.257, 21.986], [0.993, 5.009, 23.991], [4.318, 8.449, 16.497], [9.217, 10.194, 19.882], [0.993, 1.507, 23.997], [6.249, 8.51, 23.996], [6.566, 10.257, 22.178], [5.092, 3.259, 23.568], [6.67, 4.573, 16.328], [2.678, 10.293, 18.34], [6.568, 6.76, 22.183], [5.1, 10.257, 23.568], [1.316, 10.259, 22.182], [3.843, 10.255, 21.987], [0.195, 3.214, 18.342], [9.093, 6.76, 21.984], [0.193, 10.375, 18.338], [2.435, 8.51, 22.47], [2.429, 1.509, 22.471], [8.026, 0.064, 18.202], [2.651, 4.921, 20.325], [1.319, 6.76, 22.176], [9.064, 8.362, 16.429], [10.343, 3.257, 23.57], [9.548, 5.316, 15.132], [7.685, 8.509, 22.471], [1.0, 8.507, 23.993], [2.71, 8.597, 20.334], [10.426, 8.459, 19.967], [6.341, 8.019, 17.205], [0.45, 3.595, 14.816], [6.3, 10.161, 11.78], [0.031, 9.11, 12.87], [5.2, 5.013, 19.976], [5.118, 0.32, 17.713], [4.816, 2.64, 14.907], [7.258, 10.455, 15.63], [3.667, 10.289, 16.309], [5.284, 3.179, 18.156], [10.371, 5.073, 20.042], [6.82, 9.306, 13.805], [2.573, 6.753, 18.55], [9.255, 2.613, 15.491], [9.298, 10.1, 14.117], [9.177, 10.397, 16.269], [1.368, 8.463, 16.569], [1.526, 5.119, 16.419], [10.398, 1.518, 20.224], [7.865, 3.158, 18.405], [3.661, 3.733, 16.318], [2.084, 7.112, 11.88], [7.63, 4.029, 14.663]]}, "structure_after_r2SCAN": {"cell_angstrom": [10.5, 10.5, 29.0], "elements": "Si O Si O O O O O O Si O O Si O O O Si O O O Si O O O Si O O O O O Si O Si Si Si Si Si Si O O O O O Si Si O O O Si O O Si O Si Si O O Si O Si O O O O Si O O O O O Si O O Hf O O O O O O O O Hf Hf O Hf O O Hf O O O O O O O O O Hf Hf Hf Hf Hf Hf Hf O Hf O O O O O Hf Hf Hf Hf O O O Hf O O O Hf O O O Hf O O O O O Hf Hf O O O O Hf O Hf O O O Po Ce O Po O O O O Po O O Ce O O O Po O O O O Ce O Ce", "tags": "001010011000010001111111000001010000111000110110110101100110010001101110211221221112112121212112221212111221111211212211222211222212122112121221111111111111111111111111", "positions_angstrom": [[4.132, 8.754, 5.704], [2.688, 8.373, 5.003], [1.999, 0.882, 11.975], [7.721, 10.191, 6.066], [2.273, 0.569, 10.389], [3.812, 10.216, 6.312], [1.936, 1.716, 5.823], [2.219, 3.102, 10.439], [4.53, -0.242, 13.69], [5.612, 3.394, 6.416], [0.353, 2.418, 7.913], [10.269, 0.332, 6.419], [8.254, 7.881, 8.24], [9.575, 2.89, 10.082], [8.756, 3.938, 7.675], [3.432, 5.638, 8.123], [9.342, 2.672, 8.506], [2.382, 3.733, 13.405], [9.863, 6.805, 11.058], [5.734, 4.674, 10.288], [3.471, 6.808, 11.258], [4.996, 6.956, 11.849], [6.899, 2.285, 10.217], [1.294, 6.227, 9.534], [0.407, 1.832, 6.374], [3.043, 1.366, 8.092], [9.001, 9.326, 8.223], [4.945, 4.82, 5.993], [0.233, 7.231, 5.324], [1.813, 10.038, 12.839], [9.237, 6.753, 5.762], [3.516, 7.582, 9.82], [8.638, 3.799, 6.048], [2.546, 6.866, 8.748], [3.883, 5.871, 6.568], [1.753, 7.31, 5.85], [0.836, 6.244, 11.08], [6.926, 1.164, 11.422], [4.481, 2.223, 9.991], [9.83, 2.774, 5.547], [2.514, 5.866, 5.672], [5.71, 3.415, 8.021], [9.143, 3.414, 12.715], [2.277, 4.04, 11.811], [7.04, 8.724, 5.846], [6.11, 1.858, 12.715], [3.375, 5.183, 11.341], [8.46, 1.379, 8.028], [5.702, 3.189, 9.614], [0.583, 1.748, 12.078], [4.424, 7.41, 6.592], [8.293, 7.085, 11.188], [5.634, 8.903, 5.042], [5.802, 5.432, 11.732], [9.587, 2.335, 11.623], [9.16, 6.843, 7.385], [8.917, 5.226, 5.335], [2.956, 1.855, 9.643], [7.812, 7.342, 9.675], [3.354, 1.25, 6.524], [6.888, 8.104, 7.368], [8.226, 8.396, 12.124], [7.098, 3.296, 5.751], [4.581, 2.198, 6.012], [8.854, 0.055, 7.178], [0.828, 4.802, 11.739], [3.373, 1.623, 12.424], [1.863, 7.658, 7.469], [8.545, 1.067, 11.638], [7.373, 5.939, 11.877], [4.679, 1.356, 13.358], [8.114, 7.74, 5.1], [8.663, 1.488, 23.238], [0.976, 1.574, 17.893], [7.524, 4.979, 19.597], [5.854, 1.485, 23.289], [8.664, 4.99, 23.236], [7.607, 8.497, 19.625], [0.924, 3.236, 21.477], [3.419, 8.486, 23.24], [5.532, 4.558, 13.018], [2.392, 3.355, 17.698], [8.76, 6.796, 19.126], [9.958, 10.235, 22.865], [7.458, 6.531, 17.542], [3.695, 3.229, 19.23], [3.414, 1.493, 23.234], [2.271, 1.508, 19.528], [7.291, 1.487, 21.766], [4.878, 6.364, 17.332], [3.455, 6.736, 21.28], [1.537, 2.037, 15.77], [8.669, 8.488, 23.239], [6.3, 7.332, 14.714], [0.04, 7.571, 13.521], [3.411, 4.99, 23.24], [5.853, 4.986, 23.29], [3.448, 3.243, 21.28], [6.264, 4.842, 17.886], [4.708, 6.737, 22.865], [6.214, 1.518, 18.004], [2.042, 4.988, 21.764], [8.937, 3.262, 19.164], [-0.383, 7.133, 15.422], [3.748, 6.758, 19.147], [6.174, 3.237, 21.476], [9.96, 6.737, 22.861], [-0.256, 6.693, 17.465], [4.774, 8.51, 18.877], [4.848, 1.415, 19.486], [7.505, 1.436, 19.648], [8.7, 3.236, 21.282], [1.028, 5.021, 17.999], [1.033, 8.468, 17.958], [7.29, 4.987, 21.765], [3.725, 10.19, 19.162], [8.703, 10.235, 21.281], [0.604, 4.987, 23.287], [4.059, 8.372, 15.795], [8.832, 10.207, 19.166], [0.603, 1.486, 23.293], [5.86, 8.488, 23.291], [6.177, 10.236, 21.473], [4.703, 3.237, 22.863], [6.132, 4.536, 15.764], [2.285, 10.208, 17.636], [6.179, 6.738, 21.479], [4.711, 10.235, 22.864], [0.927, 10.237, 21.477], [3.453, 10.234, 21.282], [-0.172, 3.28, 17.521], [8.703, 6.738, 21.279], [-0.221, 10.339, 17.579], [2.046, 8.488, 21.765], [2.04, 1.487, 21.766], [7.531, -0.008, 17.534], [2.289, 4.921, 19.649], [0.93, 6.739, 21.471], [8.708, 8.407, 15.763], [9.954, 3.236, 22.866], [9.296, 5.245, 14.902], [7.295, 8.487, 21.766], [0.61, 8.485, 23.288], [2.335, 8.581, 19.636], [10.049, 8.46, 19.296], [6.026, 7.967, 16.7], [0.055, 3.407, 14.784], [6.266, 10.21, 11.359], [-0.087, 9.182, 12.4], [4.83, 4.962, 19.386], [4.682, 0.249, 17.124], [4.493, 2.099, 14.796], [6.933, 10.218, 14.75], [3.246, 10.141, 15.698], [4.93, 3.146, 17.55], [10.026, 5.037, 19.368], [6.229, 8.835, 13.232], [2.233, 6.741, 17.87], [8.698, 2.512, 15.187], [9.691, 10.412, 13.74], [8.715, 10.512, 15.645], [1.099, 8.461, 15.915], [1.48, 4.892, 15.825], [10.036, 1.536, 19.368], [7.491, 3.131, 17.743], [3.319, 3.73, 15.598], [1.983, 7.231, 11.808], [7.342, 4.088, 14.252]]}, "run_times": ["melt and quench of 2 cells with the learned potential PET-MAD, 64 runs (168 atoms): 2,161 to 6,933 s each on 4 vCPUs (AMD EPYC, Intel Xeon).", "r²SCAN relaxation, 127 runs (168 atoms): 713 to 6,654 s each on 16 vCPUs (AMD EPYC, Intel Xeon).", "HSE06 single point, 4 runs (168 atoms): 959 to 1,657 s each on 16 vCPUs (AMD EPYC, Intel Xeon).", "r²SCAN relaxation, with no result as it passed its time limit: 21,604 s on 16 vCPUs (Intel Xeon)."]}